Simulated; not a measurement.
{"formula": "Na4Ho3YSe8", "space_group": "R-3m", "property": "refractive index and optical absorption", "method": {"name": "r²SCAN+rVV10 by independent particles, moved to HSE06's gap, without excitons, local fields, phonons or spin–orbit coupling", "program": "our DFT code", "known_error": "We have no test with 4f electrons held in the core, and in our tests on 54 other crystals with direct gaps over 1.2 eV, it missed the refractive index measured below the gap by 3% on average."}, "notes": ["The 4f electrons of Ho are held in the core, so every transition from or to them is missing, and the real crystal can absorb light below these onsets.", "The onsets share the error of HSE06's gap. In our tests on six semiconductors with 4f electrons in the core, HSE06's gap was narrower than the measured one, mostly an edge of absorption, by 0.35 eV on average and by up to 0.6.", "The remaining notes are on the crystal's structure and ground state.", "Ho is calculated as trivalent, with its 4f electrons held in the core, so their moment and levels are left out. Its PAW file is pslibrary's, regenerated with an added f projector that was set by agreement with VASP.", "The gap in r²SCAN+rVV10 is usually too narrow, but the 4f levels that are left out, above all Pr's and Tb's, can really lie inside a wide gap, and make the real one narrower still."], "structure": {"cell": {"a": 8.181, "c": 20.592}, "sites": [["Na", "3a", 0, 0, 0], ["Na", "9e", 0.5, 0, 0], ["Ho", "9d", 0.5, 0, 0.5], ["Y", "3b", 0, 0, 0.5], ["Se", "6c", 0, 0, 0.2438], ["Se", "18h", 0.1659, 0.8341, 0.0892]], "relaxed_in": "r²SCAN+rVV10", "starting_structure": "a calculated one from the Alexandria database"}, "values": {"refractive_index_at_long_wavelengths": 2.36, "electronic_permittivity": 5.59, "refractive_index_at_589_nm": 2.52, "refractive_index_at_589_nm_by_polarisation": {"across c": 2.57, "along c": 2.4}, "birefringence_at_long_wavelengths": 0.128, "birefringence_at_589_nm": 0.175, "abbe_number": null, "onset_of_direct_absorption_at_1_per_μm_eV": 3.61, "onset_above_band_gap_eV": 0.97, "onset_of_direct_absorption_at_10_per_μm_eV": 3.68, "direct_absorption_at_589_nm_per_μm": 0, "efficiency_of_an_ideal_solar_cell_0.5_μm_thick_by_direct_absorption_percent": 0.6}, "ground_state": {"method": "r²SCAN+rVV10", "program": "our DFT code", "energy_above_hull_meV_per_atom": 0, "magnetic_order_without_4f_moments": "none"}, "notes_on_the_results": {"notes": ["Every transition is moved up by 0.45 eV, which makes the least direct gap 2.64 eV, as in HSE06. That is also its band gap. The calculated cell is nearly 4 copies of a smaller one, whose bands it folds together, so the least direct gap here may be an indirect gap of that smaller cell.", "The transition across r²SCAN+rVV10's least direct gap, at Γ in this cell's folded zone, is forbidden or nearly so: its Kane energy 2|p|²/m is under 0.01 eV. The first transition at that point whose mean Kane energy is 1 eV or more lies 0.99 eV higher.", "Direct absorption that is under 1 per μm, but can still matter in a thick piece, begins at the least direct gap of 2.64 eV.", "The polarisations' onsets lie close together: their spread, from where one reaches 1 per μm to where all do, is 0.05 eV.", "Up to 10 eV, the mean ε₂, smoothed by 0.1 eV, has peaks of 12 at 4.1 eV and 9.8 at 6.6 eV.", "The mean index rises by 0.1339 from 656 to 486 nm, for an Abbe number of 11.3, which doesn't count, since the crystal absorbs at or near those wavelengths.", "Sunlight (AM1.5G) offers 4.6 mA/cm² above the band gap of 2.64 eV, of which a film 500 nm thick on a mirror, with no reflection at its front, absorbs 0.3. With only the radiative loss of a perfect absorber with that gap, a film's efficiency would be 0.6%."]}, "run_times": {"this_property": ["Our DFT code, HSE06 single point with band energies (16 atoms, 3×3×3 k-mesh, bands at 2 k-points): 2.1 min on 16 vCPUs (Intel Xeon).", "Our DFT code, r²SCAN+rVV10 single point with independent-particle optics (16 atoms, 50 k-points, 197 bands, k·p interpolation between the k-points): 4.0 min on 4 vCPUs (Intel Xeon).", "Our DFT code, r²SCAN+rVV10 single point with independent-particle optics (16 atoms, 50 k-points, 1 k-point for the optics, 48 empty bands): 77 s on 4 vCPUs (Intel Xeon).", "Together these used 55 vCPU-minutes."]}}